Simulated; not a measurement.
{"material": "amorphous Si₈₅Ca₁₅ oxide", "family": "silicate glasses and oxynitrides", "design": {"base": "Si", "second": "Ca", "second_percent": 15, "third": null, "third_percent": 0, "fourth": null, "fourth_percent": 0, "nitrogen": 0}, "nominal_atomic_percent": {"Ca": 5.26, "O": 64.91, "Si": 29.82}, "method": "One cell of this glass, which learned potentials quenched from the melt and DFT then relaxed. One cell's values scatter about the glass's. Springs kept the hot anions from pairing. So fast a quench leaves more disorder than a real glass has, and the composition may really crystallise or unmix. VASP then calculated the cells in r²SCAN+rVV10 at one k-point, without spin. A cell counts as relaxed if no force is over 0.15 eV/Å. A learned potential proposes how the ions follow a strain or a field, and directions in which it slides are pinned. That can leave one cell's modulus a fifth too high. The moduli are Voigt's averages, an upper bound. Neighbours are counted within 1.32 times the cation's usual distance to its three nearest anions, and their means are over the cations. The mean bond length averages each kind of bond's median. The formation energy is from the elements' crystals and molecules, whose runs had their own cutoff and k-meshes, with no correction. The electrons' responses are plain r²SCAN's. The spectrum is of independent electrons on a finer mesh, with the empty bands raised by HSE06's shift. Tauc's line is fitted where α is 30,000 to 200,000 per cm, and no gap is given where it ends well below the cells' lowest transitions. The index is at 633 nm, from ε∞ in a finite field, with that spectrum's dispersion.", "check_against_measurements": {"summary": "Against measurements on dense films and bulk glasses of oxides and oxynitrides, this method's mean error, and its root-mean-square error in a change, were: density 1% low and 5% (45 cases); Young's modulus 18% low and 21% (29 cases); index 1% high and 3% (34 cases); dielectric constant κ 3% low and 37% (76 cases); Tauc gap 13% low and 23% (31 cases, and 1 with no value). Over amorphous materials of all sorts, they were 1% high and 2% for 50 bond lengths, and 1% high and 13% for 53 coordination numbers. No formation energy or thermal conductivity was compared.", "properties": {"density": {"bar": "met", "least_change_taken_as_resolved": "12%"}, "Young's modulus": {"bar": "missed, with an error in a change of 21% (23% among films), against a bar of 11% and 64% for predicting no change", "least_change_taken_as_resolved": "26%"}, "refractive index": {"bar": "missed, with an error in a change of 4.1% among films, against a bar of 3.5% and 19% for predicting no change", "least_change_taken_as_resolved": "7%"}, "dielectric constant κ": {"bar": "missed, with an error in a change of 37% (45% among films), against a bar of 15% and 90% for predicting no change", "least_change_taken_as_resolved": "45%"}, "Tauc gap": {"bar": "missed, with an error in a change of 23%, against a bar of 9% and 39% for predicting no change", "least_change_taken_as_resolved": "26%"}, "mean bond length": {"bar": "missed, with an error in a change of 2.7% among films, against a bar of 2% and 22% for predicting no change", "least_change_taken_as_resolved": "4%"}, "mean coordination number": {"bar": "missed, with an error in a change of 13% (15% among films), against a bar of 10% and 69% for predicting no change", "least_change_taken_as_resolved": "17%"}}}, "atoms_in_the_cell": {"Ca": 5, "O": 65, "Si": 30}, "density_g_per_cm3": 2.237, "youngs_modulus_gpa": 61.805, "mean_coordination": 4.114, "mean_bond_length_angstrom": 1.746, "formation_energy_ev_per_atom": -3.011, "static_dielectric_constant": 5.056, "refractive_index": 1.481, "tauc_gap_ev": 6.913, "bulk_modulus_gpa": 39.788, "shear_modulus_gpa": 24.899, "electronic_dielectric_constant": 2.168, "hse06_gap_between_levels_at_gamma_ev": 5.715, "failures": [], "structure_from_the_learned_potential": {"cubic_cell_side_angstrom": 11.572, "positions_angstrom": {"Ca": [[11.026, 0.758, 3.787], [4.315, 3.748, 11.119], [10.338, 6.894, 7.461], [2.364, 1.69, 1.622], [0.645, 8.96, 2.405]], "O": [[0.572, 10.045, 10.004], [4.551, 10.657, 1.749], [5.455, 8.081, 8.957], [0.836, 5.444, 1.618], [2.946, 10.456, 11.119], [8.391, 1.862, 3.433], [9.74, 9.216, 9.722], [10.863, 2.572, 5.562], [11.358, 10.172, 4.229], [2.61, 10.834, 8.539], [10.029, 2.943, 8.071], [0.557, 4.28, 4.04], [3.662, 4.864, 7.783], [8.269, 2.988, 5.878], [6.101, 8.516, 6.382], [3.084, 6.843, 3.279], [5.469, 6.657, 2.05], [10.796, 8.624, 6.397], [8.16, 3.167, 9.768], [4.412, 1.858, 0.812], [2.429, 5.856, 5.606], [7.266, 9.189, 10.394], [6.435, 6.784, 11.077], [1.469, 6.211, 8.069], [9.307, 0.81, 9.395], [3.675, 7.989, 5.609], [9.665, 1.147, 1.323], [2.436, 8.303, 9.545], [5.995, 4.474, 0.614], [7.843, 4.463, 3.734], [3.385, 5.572, 1.04], [6.155, 6.079, 7.494], [8.552, 3.503, 1.411], [7.049, 1.301, 1.07], [10.098, 5.24, 2.69], [5.279, 4.471, 5.776], [6.072, 2.623, 4.261], [0.579, 0.817, 0.735], [7.971, 7.864, 8.189], [10.627, 5.184, 6.124], [5.072, 9.658, 4.149], [1.507, 1.431, 3.812], [1.306, 3.912, 6.67], [7.931, 6.074, 1.555], [11.352, 3.026, 1.848], [10.596, 2.605, 10.814], [1.524, 9.885, 6.322], [3.52, 2.71, 4.944], [2.507, 0.721, 6.255], [5.854, 2.142, 10.345], [5.878, 3.686, 8.35], [5.496, 11.327, 11.098], [4.388, 4.535, 3.288], [1.791, 5.942, 10.679], [8.01, 10.429, 8.134], [4.182, 10.324, 6.566], [11.505, 7.488, 9.629], [11.173, 8.665, 0.486], [9.296, 0.783, 6.76], [2.109, 3.534, 0.183], [3.852, 0.366, 3.896], [4.86, 8.789, 11.458], [2.54, 9.738, 3.086], [1.103, 7.936, 4.62], [7.115, 1.364, 8.115]], "Si": [[4.108, 5.904, 2.458], [6.782, 2.595, 9.119], [0.055, 4.093, 5.594], [8.33, 1.947, 1.772], [5.984, 8.2, 10.496], [8.424, 0.387, 8.088], [9.595, 2.41, 9.572], [2.79, 1.268, 4.745], [11.504, 4.482, 2.562], [4.785, 3.581, 4.524], [4.431, 10.306, 0.195], [3.936, 10.436, 3.237], [2.554, 7.224, 4.757], [9.612, 2.385, 6.588], [5.708, 1.238, 0.154], [2.157, 9.923, 9.792], [7.635, 2.994, 4.38], [1.478, 6.989, 9.504], [8.277, 9.197, 9.147], [8.583, 4.847, 2.334], [11.01, 1.882, 0.675], [1.929, 5.079, 0.479], [2.233, 5.186, 7.047], [5.236, 4.774, 7.337], [0.316, 9.218, 5.431], [11.115, 8.881, 10.512], [6.436, 5.949, 0.908], [2.676, 10.824, 6.92], [4.792, 9.146, 5.649], [6.389, 7.646, 7.704]]}}, "structure_relaxed_by_dft": {"cubic_cell_side_angstrom": 11.563, "positions_angstrom": {"Ca": [[10.942, 0.69, 3.849], [4.326, 3.753, 11.09], [10.321, 6.825, 7.47], [2.357, 1.704, 1.614], [0.64, 8.86, 2.458]], "O": [[0.5, 10.04, 9.972], [4.482, 10.619, 1.748], [5.393, 7.995, 8.939], [0.845, 5.464, 1.614], [2.883, 10.459, 11.104], [8.416, 1.857, 3.428], [9.654, 9.149, 9.844], [10.881, 2.575, 5.529], [11.336, 10.103, 4.246], [2.542, 10.882, 8.532], [10.06, 2.977, 8.046], [0.62, 4.279, 4.024], [3.664, 4.881, 7.831], [8.279, 3.012, 5.86], [6.096, 8.539, 6.401], [3.11, 6.828, 3.308], [5.494, 6.69, 2.044], [10.782, 8.588, 6.456], [8.18, 3.189, 9.736], [4.429, 1.899, 0.851], [2.472, 5.836, 5.625], [7.145, 9.283, 10.301], [6.488, 6.855, 11.083], [1.449, 6.201, 8.063], [9.346, 0.839, 9.371], [3.669, 7.997, 5.643], [9.697, 1.151, 1.3], [2.397, 8.338, 9.494], [6.001, 4.518, 0.577], [7.815, 4.449, 3.705], [3.401, 5.594, 1.051], [6.153, 6.058, 7.423], [8.547, 3.489, 1.394], [7.061, 1.262, 1.088], [10.104, 5.196, 2.708], [5.216, 4.383, 5.8], [6.069, 2.59, 4.259], [0.633, 0.847, 0.628], [7.937, 7.853, 8.204], [10.654, 5.161, 6.103], [5.066, 9.657, 4.167], [1.429, 1.373, 3.778], [1.341, 3.885, 6.664], [7.959, 6.075, 1.546], [11.383, 3.023, 1.832], [10.605, 2.663, 10.8], [1.516, 9.87, 6.323], [3.462, 2.698, 4.809], [2.469, 0.735, 6.227], [5.895, 2.143, 10.372], [5.876, 3.679, 8.365], [5.431, 11.336, 11.106], [4.458, 4.549, 3.275], [1.817, 5.986, 10.674], [8.106, 10.421, 8.092], [4.16, 10.341, 6.584], [11.473, 7.476, 9.62], [11.23, 8.616, 0.506], [9.315, 0.818, 6.729], [2.128, 3.563, 0.178], [3.791, 0.334, 3.877], [4.792, 8.785, 11.42], [2.534, 9.636, 3.149], [1.093, 7.881, 4.672], [7.131, 1.353, 8.125]], "Si": [[4.143, 5.918, 2.461], [6.795, 2.592, 9.124], [0.105, 4.08, 5.572], [8.351, 1.929, 1.761], [5.935, 8.218, 10.465], [8.463, 0.403, 8.065], [9.624, 2.443, 9.547], [2.727, 1.25, 4.701], [11.528, 4.472, 2.557], [4.772, 3.548, 4.495], [4.366, 10.302, 0.186], [3.907, 10.39, 3.247], [2.568, 7.21, 4.782], [9.632, 2.424, 6.565], [5.706, 1.242, 0.183], [2.09, 9.949, 9.771], [7.631, 2.982, 4.368], [1.465, 7.006, 9.485], [8.252, 9.2, 9.138], [8.588, 4.831, 2.322], [11.038, 1.896, 0.644], [1.948, 5.11, 0.476], [2.242, 5.175, 7.063], [5.223, 4.749, 7.344], [0.302, 9.172, 5.468], [11.085, 8.852, 10.529], [6.46, 5.984, 0.898], [2.645, 10.838, 6.915], [4.78, 9.161, 5.674], [6.368, 7.62, 7.696]]}}, "run_times": ["melt and quench on the learned potential PET-MAD-S 1.6 (with VASP's single points, to correct its pressure), 6 runs (100 to 102 atoms): 6,552 to 7,205 s each on 4 vCPUs (AMD EPYC).", "r²SCAN+rVV10 relaxation in VASP, 6 runs (100 to 102 atoms): 308 to 708 s each on 16 vCPUs (AMD EPYC, Intel Xeon).", "r²SCAN response to a field in VASP, 4 runs (100 to 102 atoms): 1,698 to 2,013 s each on 16 vCPUs (AMD EPYC).", "r²SCAN response to a field in VASP (again, by damped steps, as the Born charges had missed their sum rule), 2 runs (100 atoms): 1,544 to 1,910 s each on 16 vCPUs (AMD EPYC).", "r²SCAN+rVV10 force constants in VASP, 4 runs (100 to 102 atoms): 508 to 646 s each on 16 vCPUs (AMD EPYC).", "r²SCAN+rVV10 elastic constants in VASP, with no result: 2,038 s on 16 vCPUs (AMD EPYC).", "HSE06 levels in VASP, 4 runs (100 to 102 atoms): 149 to 241 s each on 16 vCPUs (AMD EPYC).", "r²SCAN optical spectrum in VASP, 4 runs (100 to 102 atoms): 466 to 881 s each on 16 vCPUs (AMD EPYC).", "r²SCAN+rVV10 elastic constants in VASP, 5 runs (100 to 102 atoms): 724 to 1,412 s each on 16 vCPUs (AMD EPYC, Intel Xeon)."]}